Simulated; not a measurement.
{"formula": "Mn3Ni12Si", "space_group": "P4/mmm", "property": "magnetic ground state among collinear orders", "method": {"name": "r²SCAN", "program": "dft", "known_error": "On metals of V to Ni other than oxides and halides in our tests, it told rightly whether a magnet has a net moment or is an antiferromagnet in 82 of 96, made strong magnets' net moments 14% too large on average, and gave moments to 13 of 22 that have no magnetic order. Its competing phases and elements may have used any of our builds. Put on one zero, their energies agreed within 0.13 meV per atom in nine of ten, but about one magnetic run in fifty ended in another state."}, "notes": ["The moments are spins alone, and a site's is that within a sphere whose radius is about 0.4 of its atom's shortest bond.", "A label such as Mn1 counts that element's sites, in the structure's order.", "Moments that are too large can reverse the polarisation's sign, as they do in iron.", "In our tests r²SCAN made most magnetic metals' net moments too large, a few by over half. A weak moment can be several times too large, and even a large one may not be real."], "caution": "Some of these results are doubtful; see the notes after them.", "structure": {"cell": {"a": 3.539, "c": 14.038}, "sites": [["Mn", "1a", 0, 0, 0], ["Mn", "2g", 0, 0, 0.2527], ["Ni", "1c", 0.5, 0.5, 0], ["Ni", "1d", 0.5, 0.5, 0.5], ["Ni", "2h", 0.5, 0.5, 0.2546], ["Ni", "4i", 0, 0.5, 0.1268], ["Ni", "4i", 0, 0.5, 0.3812], ["Si", "1b", 0, 0, 0.5]], "relaxed_in": "r²SCAN", "starting_structure": "a calculated one from the Alexandria database"}, "values": {"magnetic_order": "ferromagnetic", "kind_of_order_is_decided_in_this_method": true, "net_moment_μB_per_formula_unit": 17.31, "magnetisation_T": 1.15, "site_moments_μB": {"Mn1": 3.53, "Mn2": 3.55, "Ni1": 0.77, "Ni2": 0.35, "Ni3": 0.72, "Ni4": 0.75, "Ni5": 0.47}, "spin_polarisation_at_fermi_level_percent": -28, "list_of_orders": [{"order": "parallel spins", "energy_meV_per_magnetic_atom": 0}, {"order": "spins opposed in none of the Mn1–Mn1 pairs at 3.54 Å, none of the Mn1–Mn2 pairs at 3.55 Å and all of the Mn2–Mn2 pairs at 6.94 Å", "energy_meV_per_magnetic_atom": 6.7}, {"order": "spins opposed in 1/4 of the Mn1–Mn1 pairs at 3.54 Å, none of the Mn1–Mn2 pairs at 3.55 Å and none of the Mn2–Mn2 pairs at 6.94 Å", "energy_meV_per_magnetic_atom": 67}, {"order": "spins opposed in all of the Mn1–Mn1 pairs at 3.54 Å, none of the Mn1–Mn2 pairs at 3.55 Å and none of the Mn2–Mn2 pairs at 6.94 Å", "energy_meV_per_magnetic_atom": 116}]}, "ground_state": {"method": "r²SCAN", "program": "dft", "energy_above_hull_meV_per_atom": 4}, "notes_on_the_results": {"notes": ["By their coarse meshes of k-points, the list's energies can be several meV off.", "The polarisation is averaged over about 0.1 eV, and is negative since it favours the minority spin.", "This is the lowest state found from 15 collinear starts. The list's distances and energies, per magnetic atom, are from rougher runs with fewer k-points, on the structure relaxed from parallel spins. With the two compared states relaxed and with the full k-points, the best other state lies 6.7 meV per magnetic atom higher. The list leaves out further states, from +76 up. The atoms that count as magnetic here are all of the Mn and 7/12 of the Ni."]}}